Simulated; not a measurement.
{"formula": "Hf4AlC2N", "space_group": "P6_3/mmc", "property": "electric field gradients and quadrupole couplings", "method": {"name": "r²SCAN", "program": "dft", "known_error": "In our tests on 74 crystals, 83 quadrupole couplings of various elements lay typically 10% from the measured ones, and within 25% four times in five, though small ones can be far off."}, "notes": ["The gradients are for atoms at rest. Vzz is the tensor's principal value of largest size. A coupling is the size of eQVzz/h, for the isotope's tabulated quadrupole moment Q (Stone, IAEA, INDC(NDS)-0833, 2021). A site's number counts its element's sites in the structure's order.", "Spin–orbit coupling is left out, which can move the gradients at and beside Hf. In our tests it moved some heavy elements' by next to nothing, and Bi's in Bi₂Se₃ by over half."], "caution": "Some of these results are doubtful; see the notes after them.", "structure": {"cell": {"a": 3.249, "c": 24.906}, "sites": [["Hf", "4e", 0, 0, 0.1572], ["Hf", "4f", "1/3", "2/3", 0.0543], ["Al", "2c", "1/3", "2/3", 0.25], ["C", "4f", "1/3", "2/3", 0.6067], ["N", "2a", 0, 0, 0]], "relaxed_in": "r²SCAN", "starting_structure": "a calculated one, made by putting other elements into a structure from the Materials Project or the Crystallography Open Database and relaxing it with the learned potential PET-OMat"}, "values": {"sites": {"Hf1": {"Vzz_1e21_V_per_m2": 8.48, "asymmetry": 0.0, "isotope": "177Hf", "quadrupole_coupling_size_MHz": 691, "highest_NQR_line_MHz": 148}, "Hf2": {"Vzz_1e21_V_per_m2": 1.15, "asymmetry": 0.0, "isotope": "177Hf", "quadrupole_coupling_size_MHz": 94.0, "highest_NQR_line_MHz": 20.1}, "Al": {"Vzz_1e21_V_per_m2": -4.81, "asymmetry": 0.0, "Vzz_axis": "along c", "isotope": "27Al", "quadrupole_coupling_size_MHz": 17.0, "highest_NQR_line_MHz": 5.11}, "C": {"Vzz_1e21_V_per_m2": 0.29, "asymmetry": 0.0}, "N": {"Vzz_1e21_V_per_m2": -0.66, "asymmetry": 0.0, "isotope": "14N", "quadrupole_coupling_size_MHz": 0.328, "highest_NQR_line_MHz": 0.246}}}, "ground_state": {"method": "r²SCAN", "program": "dft", "energy_above_hull_meV_per_atom": 25, "magnetic_order": "none"}, "notes_on_the_results": {"notes": ["By Löwdin's projections, Al's p orbital along the axis of Vzz holds 1.03 electrons, and the two across it 0.66 each on average. These counts move charge from anions to cations, so they compare only between sites with like neighbours, and to about 0.03 electron. In our tests such counts followed large changes of a gradient, but not always those of about 10%.", "At Hf1, Hf2, C and N, a coarser mesh of k-points may change the gradient by up to a quarter, or by 0.04 × 10²¹ V/m² where it is small."]}, "run_times": {"this_property": ["r²SCAN single point with electric field gradients (16 atoms, 1,200 k-points): 18 s on 16 vCPUs (AMD EPYC).", "r²SCAN single point with electric field gradients (16 atoms, 450 k-points): 41 s on 4 vCPUs (AMD EPYC).", "r²SCAN single point (16 atoms, 450 k-points): 48 s on 4 vCPUs (AMD EPYC).", "Together these used 11 vCPU-minutes."]}}